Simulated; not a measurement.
{"formula": "GdIr2", "space_group": "Fd-3m", "property": "Bader charges", "method": {"name": "r²SCAN, with Bader's analysis of the density", "program": "our DFT code", "known_error": "In our tests on over 100 crystals, our DFT code's and VASP's mean charges of an element differed by 0.01 e in the median, and by about 0.3 e at most, in perchlorates, where our DFT code's match a calculation with all the electrons."}, "notes": ["A Bader charge is not an oxidation state: in a salt it's usually smaller, and in an alloy it also counts how the atoms share the space.", "Our own script averages the atoms' charges, and gives any maximum of the density on a bond between two like atoms of a non-metal or metalloid to those atoms.", "Electrons between the atoms, as in an electride, count as an atom's unless the density has a maximum there.", "The values leave out spin–orbit coupling.", "The remaining notes are on the crystal's structure and ground state.", "r²SCAN can choose the wrong magnetic order in a metal."], "caution": "The crystal's structure or ground state is in some doubt; see the notes after the results.", "values": {"mean_charges_e": {"Gd": 1.58, "Ir": -0.79}, "mean_basin_volumes_Å3": {"Gd": 15.7, "Ir": 19.2}}, "structure": {"origin_choice": 2, "cell": {"a": 7.565}, "sites": [["Gd", "8a", 0.125, 0.125, 0.125], ["Ir", "16d", 0.5, 0.5, 0.5]], "relaxed_in": "r²SCAN", "starting_structure": "a measured one from the Crystallography Open Database"}, "ground_state": {"method": "r²SCAN", "program": "our DFT code", "energy_above_hull_meV_per_atom": 0, "magnetic_order": "ferromagnetic"}, "notes_on_the_results": {"notes": ["The remaining notes are on the crystal's structure and ground state.", "Spin–orbit coupling takes the ground state's density of states at the Fermi level from 0.45 to 0.67 per eV per atom. So large a change may come from a sharp peak, and is then unreliable."]}, "run_times": {"this_property": ["Our DFT code, r²SCAN single point with Bader charges (6 atoms, 1,024 k-points, spin-polarised): 96 s on 4 vCPUs (Intel Xeon)."]}}